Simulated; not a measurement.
{"formula": "C5H4CaN2O5", "space_group": "P2_1/c", "property": "Bader charges", "method": {"name": "r²SCAN+rVV10, with Bader's analysis of the density", "program": "our DFT code", "known_error": "In our tests on over 100 crystals, our DFT code's and VASP's mean charges of an element differed by 0.01 e in the median, and by about 0.3 e at most, in perchlorates, where our DFT code's match a calculation with all the electrons."}, "notes": ["Sites are numbered by element in the order of the structure's list, and are given only where an element's atoms differ by 0.05 e or more.", "A Bader charge is not an oxidation state: in a salt it's usually smaller, and in an alloy it also counts how the atoms share the space.", "Our own script averages the atoms' charges, and gives any maximum of the density on a bond between two like atoms of a non-metal or metalloid to those atoms.", "The remaining notes are on the crystal's structure and ground state.", "The gap in r²SCAN+rVV10 is typically 20 to 30% too narrow, by our tests."], "structure": {"cell": {"a": 6.302, "b": 9.731, "c": 11.205, "beta": 109.73}, "sites": [["Ca", "4e", 0.0862, 0.054, 0.1728], ["C", "4e", 0.0967, 0.231, 0.9083], ["C", "4e", 0.1952, 0.1385, 0.4712], ["C", "4e", 0.2371, 0.5812, 0.9705], ["C", "4e", 0.323, 0.1, 0.5943], ["C", "4e", 0.4467, 0.1727, 0.7128], ["O", "4e", 0.0321, 0.2279, 0.7893], ["O", "4e", 0.0729, 0.1306, 0.975], ["O", "4e", 0.3113, 0.6028, 0.4244], ["O", "4e", 0.4182, 0.1979, 0.2151], ["O", "4e", 0.422, 0.6034, 0.6979], ["N", "4e", 0.147, 0.0238, 0.396], ["N", "4e", 0.3447, 0.5397, 0.0892], ["H", "4e", 0.2283, 0.6872, 0.9409], ["H", "4e", 0.381, 0.6011, 0.5163], ["H", "4e", 0.4282, 0.6217, 0.3878], ["H", "4e", 0.4291, 0.6038, 0.1649]], "relaxed_in": "r²SCAN+rVV10", "starting_structure": "a measured one from the Crystallography Open Database"}, "values": {"mean_charges_e": {"Ca": 1.68, "C": 1.09, "O": -1.29, "N": -1.35, "H": 0.5}, "charges_of_unlike_sites_e": {"C1": 1.75, "C2": 0.44, "C3": 1.1, "C4": 0.42, "C5": 1.77, "O1": -1.28, "O2": -1.32, "O3": -1.26, "O4": -1.3, "O5": -1.29, "N1": -1.32, "N2": -1.37, "H1": 0.17, "H2": 0.63, "H3": 0.63, "H4": 0.56}, "mean_basin_volumes_Å3": {"Ca": 12.1, "C": 6.8, "O": 15.8, "N": 13.1, "H": 2.6}}, "ground_state": {"method": "r²SCAN+rVV10", "program": "our DFT code", "energy_above_hull_meV_per_atom": 121, "magnetic_order": "none"}, "run_times": {"this_property": ["Our DFT code, r²SCAN+rVV10 single point with Bader charges (68 atoms, 60 k-points): 48 s on 16 vCPUs (AMD EPYC)."]}}